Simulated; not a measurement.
{"formula": "BaEuMgSb2", "space_group": "Cmc2_1", "property": "magnetic ground state among collinear orders", "method": {"name": "r²SCAN+rVV10", "program": "dft", "known_error": "On compounds whose moments are Eu's in our tests, it told rightly whether a magnet has a net moment or is an antiferromagnet in 40 of 65, gave a net moment to 25 of the 51 antiferromagnets, and gave moments to all 6 that have no magnetic order. Its competing phases and elements may have used any of our builds. Put on one zero, their energies agreed within 0.13 meV per atom in nine of ten, but about one magnetic run in fifty ended in another state."}, "notes": ["The moments are spins alone, and a site's is that within a sphere whose radius is about 0.4 of its atom's shortest bond.", "A label such as Sb2 counts that element's sites, in the structure's order.", "The values with spin–orbit coupling rest on a further run, with no atom moved and the spins started along c. All the others leave it out.", "The polarisation is averaged over about 0.1 eV.", "r²SCAN can make the volume of a compound of divalent Eu 5% too small."], "caution": "Some of these results are doubtful; see the notes after them.", "structure": {"cell": {"a": 4.847, "b": 18.646, "c": 7.536}, "sites": [["Ba", "4a", 0, 0.1996, 0], ["Eu", "4a", 0, 0.0205, 0.2868], ["Mg", "4a", 0, 0.4069, 0.1206], ["Sb", "4a", 0, 0.1639, 0.5281], ["Sb", "4a", 0, 0.4405, 0.504]], "relaxed_in": "r²SCAN+rVV10", "starting_structure": "a calculated one from the Open Quantum Materials Database"}, "values": {"magnetic_order": "ferromagnetic", "kind_of_order_is_decided_in_this_method": false, "net_moment_μB_per_formula_unit": 7.0, "magnetisation_T": 0.48, "site_moments_μB": {"Eu": 6.88, "Sb2": -0.05}, "spin_polarisation_at_fermi_level_percent": 90, "with_spin_orbit": {"sizes_of_spin_moments_μB": {"Eu": 6.84}, "net_spin_moment_μB_per_formula_unit": 6.96}, "without_it_on_the_same_k_points": {"sizes_of_spin_moments_μB": {"Eu": 6.88}, "net_spin_moment_μB_per_formula_unit": 6.99}, "list_of_orders": [{"order": "parallel spins", "energy_meV_per_magnetic_atom": 0}, {"order": "spins opposed in none of the Eu–Eu pairs at 3.84 Å, none at 4.85 Å and all at 9.63 Å", "energy_meV_per_magnetic_atom": 0.6}, {"order": "spins opposed in none of the Eu–Eu pairs at 3.84 Å, all at 4.85 Å and half at 9.63 Å", "energy_meV_per_magnetic_atom": 7.4}, {"order": "spins opposed in half of the Eu–Eu pairs at 3.84 Å, none at 4.85 Å and none at 9.63 Å", "energy_meV_per_magnetic_atom": 9.4}, {"order": "spins opposed in all of the Eu–Eu pairs at 3.84 Å, none at 4.85 Å and none at 9.63 Å", "energy_meV_per_magnetic_atom": 15.8}]}, "ground_state": {"method": "r²SCAN+rVV10", "program": "dft", "energy_above_hull_meV_per_atom": 0}, "notes_on_the_results": {"notes": ["By their coarse meshes of k-points, the list's energies can be several meV off.", "The magnetic order is undecided, since the lowest states are too close to rank with confidence. One of them has opposed spins and no net moment, and the values are for another.", "This is the lowest state found from nine collinear starts. The list's distances and energies, per Eu, are from rougher runs with fewer k-points, on the structure relaxed from parallel spins. With the full k-points, and relaxed only where that promised a gain, the best other state lies 0.6 meV per Eu higher. The list leaves out further states, from +9.9 up.", "The minority spin has a gap of 0.69 eV, with the Fermi level within 0.05 eV of its upper edge. r²SCAN puts europium's filled 4f states too high, which often closes a gap, and then makes its magnetic order and spin polarisation unreliable. In that functional the crystal's electrons nearly fill whole bands, so the real one may well be a semiconductor.", "Spin–orbit coupling takes the ground state's density of states at the Fermi level from 0.10 to 0.62 per eV per atom. So large a change may come from a sharp peak, and is then unreliable.", "r²SCAN+rVV10 can choose the wrong magnetic order in a metal."]}}